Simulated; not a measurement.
{"formula": "SrTa2N4", "space_group": "Cmcm", "property": "orbital make-up of the electronic states", "method": {"name": "r²SCAN, with Löwdin's projections of the states", "program": "our DFT code", "known_error": "In our tests on 61 crystals, our DFT code and VASP agreed within 0.05 eV on a centre and 1 point on a share nine times in ten, but another choice of orbitals often changes a share by 10 to 60% of itself, and typically moves a centre by 0.1 eV, or by 0.3 for an early metal's d and 0.7 for a metal's p."}, "notes": ["Our DFT code projects the states on free atoms' orbitals, made orthogonal by Löwdin's method, and our own script averages over energy, so counts and shares are approximate.", "A shell's centre is the mean energy of the middle 80% of its filled states, over all its element's atoms, and its marks are the means around their 10% and 90% points. Its count includes its share of the bonds, so a formally empty shell has one too.", "What a shell has below the lowest energy that is counted, as in the 2s bands of N, O and F, is left out, so its count can be short.", "Energies are from the valence-band top, and states are counted down to −12 eV. A shell may have gaps between its marks, so its centre is a mean and needn't be a level. Weight in a distant band can pull a mark far out, and the centre too.", "The shares of the highest filled and the lowest empty state are means over any states that are degenerate with them. Those within 0.3 eV can differ, since a flatter band nearby can outweigh that state.", "The rest of the states lies in shells that aren't named, such as most elements' outer s, or in no orbital, as between the atoms. Most metals' empty p shells aren't projected on, so their neighbours' counts and shares take in part of that weight.", "The empty d shell of Sr is projected on for the shares, and not for the counts.", "The d shell of Sr is wide enough to take in part of the neighbours' states, so its weight in the filled states can be too high.", "These states are calculated without spin–orbit coupling, which would split Ta 5d."], "structure": {"cell": {"a": 3.131, "b": 10.521, "c": 10.651}, "sites": [["Sr", "4c", 0, 0.1102, 0.25], ["Ta", "8f", 0, 0.3648, 0.074], ["N", "4a", 0, 0, 0], ["N", "4c", 0, 0.4245, 0.25], ["N", "8f", 0, 0.2547, 0.6038]], "relaxed_in": "r²SCAN", "starting_structure": "a calculated one from the Alexandria database"}, "values": {"filled_shells": {"Ta 5d": {"electrons_per_atom": 2.6, "centre_eV": -3.84, "lower_mark_eV": -5.3, "upper_mark_eV": -1.7}, "N 2p": {"electrons_per_atom": 4.2, "centre_eV": -2.87, "lower_mark_eV": -5.1, "upper_mark_eV": -0.8}}, "shares_within_0.3_eV_of_the_valence_band_top_percent": {"N 2p": 87, "Ta 5d": 7, "Sr 4d": 3, "the rest": 4}, "shares_within_0.3_eV_of_the_conduction_band_bottom_percent": {"Ta 5d": 47, "N 2p": 27, "Sr 4d": 18, "the rest": 8}, "shares_of_the_highest_filled_state_percent": {"N 2p": 94, "Ta 5d": 2, "Sr 4d": 1, "the rest": 3}, "shares_of_the_lowest_empty_state_percent": {"Ta 5d": 47, "N 2p": 27, "Sr 4d": 19, "the rest": 7}}, "ground_state": {"method": "r²SCAN", "program": "our DFT code", "energy_above_hull_meV_per_atom": 3, "magnetic_order": "none"}, "notes_on_the_results": {"notes": ["The remaining notes are on the crystal's structure and ground state.", "At its size, the gap in r²SCAN is typically 20 to 40% too narrow, by our tests, and can be under half the real one."]}, "run_times": {"this_property": ["Our DFT code, r²SCAN single point with density of states, 2 runs (14 atoms, 300 k-points, 1,944-point k-mesh for the density of states): 35 to 37 s each on 16 vCPUs (AMD EPYC).", "Of these, the runs added for the analysis of the shells (methods run: r²SCAN) used 9.3 vCPU-minutes.", "Of these, the runs added for the analysis of the band edges (methods run: r²SCAN) used 9.9 vCPU-minutes.", "A calculation may also rest on runs that weren't added for it."]}}